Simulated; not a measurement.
{"formula": "LaAl11", "space_group": "I4_1/amd", "property": "Bader charges", "method": {"name": "r²SCAN, with Bader's analysis of the density", "program": "our DFT code", "known_error": "In our tests on over 100 crystals, our DFT code's and VASP's mean charges of an element differed by 0.01 e in the median, and by about 0.3 e at most, in perchlorates, where our DFT code's match a calculation with all the electrons."}, "notes": ["Sites are numbered by element in the order of the structure's list, and are given only where an element's atoms differ by 0.05 e or more.", "A Bader charge is not an oxidation state: in a salt it's usually smaller, and in an alloy it also counts how the atoms share the space.", "Our own script averages the atoms' charges, and gives any maximum of the density on a bond between two like atoms of a non-metal or metalloid to those atoms.", "Electrons between the atoms, as in an electride, count as an atom's unless the density has a maximum there."], "values": {"mean_charges_e": {"La": 1.39, "Al": -0.13}, "charges_of_unlike_sites_e": {"Al1": 0.18, "Al2": -0.27, "Al3": -0.13}, "mean_basin_volumes_Å3": {"La": 23.5, "Al": 17.6}}, "structure": {"origin_choice": 2, "cell": {"a": 10.958, "c": 7.231}, "sites": [["La", "4a", 0, 0.75, 0.125], ["Al", "4b", 0, 0.25, 0.375], ["Al", "8d", 0, 0, 0.5], ["Al", "32i", 0.1228, 0.0432, 0.181]], "relaxed_in": "r²SCAN", "starting_structure": "a calculated one from the Alexandria database"}, "ground_state": {"method": "r²SCAN", "program": "our DFT code", "energy_above_hull_meV_per_atom": 36, "magnetic_order": "none"}, "run_times": {"this_property": ["Our DFT code, r²SCAN single point with Bader charges (24 atoms, 256 k-points): 21 s on 16 vCPUs (AMD EPYC)."]}}